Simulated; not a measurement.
{"formula": "FeAsO4", "space_group": "P-1", "property": "Bader charges", "method": {"name": "r²SCAN+U (U = 2.5 eV on Fe), with Bader's analysis of the density", "program": "our DFT code", "known_error": "In our tests on over 100 crystals, our DFT code's and VASP's mean charges of an element differed by 0.01 e in the median, and by about 0.3 e at most, in perchlorates, where our DFT code's match a calculation with all the electrons."}, "notes": ["A Bader charge is not an oxidation state: in a salt it's usually smaller, and in an alloy it also counts how the atoms share the space.", "Our own script averages the atoms' charges, and gives any maximum of the density on a bond between two like atoms of a non-metal or metalloid to those atoms.", "The remaining notes are on the crystal's structure and ground state.", "In our tests on oxides, the gap in r²SCAN with a U missed measured ones by 0.5 eV on average, and was about as often too wide as too narrow.", "r²SCAN+U can choose the wrong magnetic order, or give one to a crystal that really has none."], "structure": {"cell": {"a": 5.308, "b": 5.394, "c": 6.503, "alpha": 72.18, "beta": 86.59, "gamma": 68.7}, "sites": [["Fe", "2i", 0.2066, 0.2616, 0.2009], ["As", "2i", 0.167, 0.1323, 0.725], ["O", "2i", 0.0834, 0.3593, 0.8774], ["O", "2i", 0.1087, 0.9446, 0.293], ["O", "2i", 0.2594, 0.2873, 0.4846], ["O", "2i", 0.4223, 0.844, 0.865]], "relaxed_in": "r²SCAN+U (U = 2.5 eV on Fe)", "starting_structure": "a guess, made by putting other elements into another crystal's structure, and relaxing or resizing it with learned potentials"}, "values": {"mean_charges_e": {"Fe": 1.98, "As": 2.88, "O": -1.21}, "mean_basin_volumes_Å3": {"Fe": 8.8, "As": 7.6, "O": 16.0}}, "ground_state": {"method": "r²SCAN+U", "program": "our DFT code", "energy_above_hull_meV_per_atom": 0, "magnetic_order": "antiferromagnetic"}, "notes_on_the_results": {"notes": ["The basins leave out 3% of the cell, where the density is under 0.001 electrons per bohr³."]}, "run_times": {"this_property": ["Our DFT code, r²SCAN+U single point with Bader charges (24 atoms, 120 k-points, spin-polarised): 43 s on 16 vCPUs (AMD EPYC)."]}}